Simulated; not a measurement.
{"formula": "CrRh2Pt", "space_group": "I-4m2", "property": "altermagnetism and spin splitting", "method": {"name": "r²SCAN", "program": "dft", "known_error": "Its classing of a given order agreed with a second analysis for all 137 antiferromagnets in our tests, so it is as sure as the calculated order and structure."}, "notes": ["The values leave out spin–orbit coupling.", "The remaining notes are on the crystal's structure and ground state.", "r²SCAN puts the magnetic metals Cr, Fe and Co too low in energy beside many of their compounds, so one that has been made can seem unstable, most of all where that element is among its competing phases.", "r²SCAN can give a metal moments that are too large, or that the real one lacks, and can choose the wrong order."], "caution": "The crystal's structure or ground state is in some doubt; see the notes after the results.", "values": {"is_altermagnet": false, "largest_spin_moment_within_a_sphere_μB": 2.86}, "structure": {"cell": {"a": 3.814, "c": 7.7}, "sites": [["Cr", "2a", 0, 0, 0], ["Rh", "2b", 0, 0, 0.5], ["Rh", "2c", 0, 0.5, 0.25], ["Pt", "2d", 0, 0.5, 0.75]], "relaxed_in": "r²SCAN", "starting_structure": "a calculated one from the Alexandria database"}, "ground_state": {"method": "r²SCAN", "program": "dft", "energy_above_hull_meV_per_atom": 44, "magnetic_order": "antiferromagnetic"}, "notes_on_the_results": {"notes": ["In the calculated order, spins are parallel out to 3.81 Å, and opposed in all of the Cr–Cr pairs at 4.70 Å and in none at 5.39 Å. The real crystal's pattern can be another.", "It isn't an altermagnet, since a translation takes one spin's atoms to the other's, which makes the two spins' bands the same at every k-point. None of the orders that were searched is one.", "The remaining notes are on the crystal's structure and ground state.", "Another structure of this formula, one from Alexandria in space group P4/mmm, lies 42 meV per atom below the crystal."]}}